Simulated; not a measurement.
{"material": "amorphous Tm₀.₇Al₀.₃O₀.₉₁N₀.₃₉ on SiGe₃", "family": "amorphous insulators on silicon, germanium and other cubic channels", "design": {"channel": "SiGe3", "host": "Tm", "guest": "Al", "share": 0.3, "nitrogen": 0.3}, "what": "one cell of amorphous Tm₀.₇Al₀.₃O₀.₉₁N₀.₃₉", "formula": "Al14Tm32N18O42", "method": "Quenched from the melt with the learned potential PET-MAD, which also gave the vibrations, and relaxed with its cell in r²SCAN (our DFT code). The gap with vibrations is from one snapshot, so its difference from the gap at rest is noisy. A gap is at Γ. It passes over one filled level for every 20 anions, and up to as many empty ones that are spread over fewer than ten atoms. The optical permittivity is from r²SCAN in VASP.", "check_against_measurements": {"summary": "This method failed its check, against internal photoemission from one group on 12 channels and photoemission from seven groups on silicon. Between channels, a change in the insulator's conduction edge over the channel's valence edge was 0.68 eV off (root mean square), where 0.5 was allowed and predicting no change gives 0.70. A change of insulator was 0.69 eV off for electrons, against 0.64, and 0.87 for holes, against 0.92. Without silica, both were about twice as far off as predicting no change. Against internal photoemission, the conduction edges of insulators other than silica lay 0.5 eV too low on silicon, on average, and 0.5 eV too high on germanium. Barriers for holes were 0.7 eV too high on average, and Al₂O₃'s and HfO₂'s on silicon 0.9 to 2.3 eV too high. Nine of the alloy channels weren't compared, SiGe among them. The channel's gap, which the barrier for electrons subtracts, is unchecked, as are the density, the permittivity and the bonds.", "properties": {}}, "known_limit": "Where our DFT code holds a lanthanide's 4f shell in the core, it uses pslibrary's PAW files with an added f projector. That projector was set by agreement with VASP, so a repeat in VASP isn't wholly independent.", "caveats": ["The learned potential treated Tm as Lu. DFT has Tm with its 4f shell in the core, so the edges leave out any 4f levels.", "By our own rule, a cell is partly crystallised if its cations' strongest Bragg peak is over half a perfect crystal's. Glassy ones have 0.15 to 0.4 of it, and some lie between.", "The hybrid's gaps of these glasses can miss those of real films by about 2 eV either way. Silica's is 9.9 eV against a measured 8.9 (Afanas'ev and Stesmans, 2000)."], "quench_ps": 13.8, "partly_crystallised": false, "density_g_cm3": 7.97, "optical_permittivity_zz": 4.235, "gap_ev": {"r2scan": 3.158, "hse06": 3.907, "dielectric_dependent_pbe0": 4.524, "dielectric_dependent_pbe0_with_vibrations": 4.438}, "cations": {"Al": {"anions_around": 4.071, "median_bond_angstrom": 1.833}, "Tm": {"anions_around": 6.344, "median_bond_angstrom": 2.279}}, "largest_force_left_ev_angstrom": 0.016, "structure_from_learned_potential": {"lattice_angstrom": [[11.155, 0.0, 0.0], [0.0, 11.155, 0.0], [0.0, 0.0, 11.155]], "sites_fractional": [["Al", 0.6102, 0.0298, 0.1198], ["O", 0.6546, 0.988, 0.4684], ["O", 0.1011, 0.4713, 0.8449], ["Al", 0.1467, 0.6713, 0.2392], ["Tm", 0.5847, 0.6437, 0.5993], ["O", 0.7109, 0.9062, 0.7619], ["N", 0.5098, 0.7052, 0.2579], ["Tm", 0.6259, 0.2375, 0.6511], ["O", 0.7067, 0.3619, 0.1897], ["O", 0.3642, 0.4119, 0.8346], ["O", 0.5443, 0.9345, 0.2318], ["O", 0.7316, 0.7539, 0.5258], ["O", 0.4984, 0.2439, 0.3027], ["N", 0.9785, 0.1127, 0.1516], ["Tm", 0.8507, 0.8859, 0.6269], ["Al", 0.2542, 0.9956, 0.535], ["Tm", 0.8541, 0.9573, 0.1241], ["O", 0.7529, 0.6221, 0.2901], ["Al", 0.3377, 0.7952, 0.9074], ["Tm", 0.3115, 0.7497, 0.6475], ["O", 0.6998, 0.2402, 0.4652], ["Al", 0.893, 0.2034, 0.8246], ["Tm", 0.5301, 0.9472, 0.6609], ["Tm", 0.0528, 0.1481, 0.5921], ["Tm", 0.7895, 0.4675, 0.7421], ["O", 0.1972, 0.1281, 0.4613], ["O", 0.0353, 0.2154, 0.9124], ["Tm", 0.5381, 0.5417, 0.8762], ["N", 0.1331, 0.6109, 0.0913], ["O", 0.9014, 0.5871, 0.8552], ["N", 0.1694, 0.9973, 0.6786], ["O", 0.8369, 0.2686, 0.674], ["Tm", 0.3306, 0.8374, 0.2859], ["Al", 0.9673, 0.4616, 0.9344], ["N", 0.1982, 0.7252, 0.8447], ["Tm", 0.0497, 0.6424, 0.726], ["O", 0.957, 0.8289, 0.7861], ["N", 0.5086, 0.1574, 0.0753], ["N", 0.957, 0.4339, 0.0964], ["Tm", 0.1454, 0.5158, 0.4303], ["Al", 0.0512, 0.9599, 0.7928], ["O", 0.1411, 0.832, 0.222], ["Al", 0.4184, 0.5977, 0.3428], ["Tm", 0.7906, 0.7496, 0.8998], ["Tm", 0.8525, 0.2598, 0.0871], ["Tm", 0.8078, 0.0809, 0.3829], ["O", 0.8378, 0.8917, 0.3037], ["Tm", 0.2548, 0.556, 0.9418], ["N", 0.7232, 0.1161, 0.2026], ["O", 0.6617, 0.6398, 0.0175], ["Tm", 0.4937, 0.2617, 0.9051], ["Tm", 0.3413, 0.0489, 0.0754], ["Al", 0.2757, 0.0137, 0.8069], ["O", 0.2317, 0.3908, 0.0382], ["Tm", 0.0991, 0.7984, 0.0171], ["O", 0.2038, 0.589, 0.6061], ["N", 0.9118, 0.7833, 0.0527], ["O", 0.4778, 0.7973, 0.555], ["O", 0.348, 0.8562, 0.0634], ["O", 0.9433, 0.0696, 0.7422], ["N", 0.3918, 0.8955, 0.7925], ["O", 0.8572, 0.3538, 0.888], ["N", 0.6688, 0.9227, 0.0106], ["N", 0.404, 0.0607, 0.5558], ["N", 0.1451, 0.9843, 0.9331], ["O", 0.9743, 0.7494, 0.5593], ["N", 0.0114, 0.6343, 0.3341], ["O", 0.7075, 0.4826, 0.5363], ["O", 0.797, 0.1268, 0.9291], ["Tm", 0.3531, 0.3347, 0.1758], ["N", 0.4592, 0.3072, 0.5706], ["Tm", 0.903, 0.6198, 0.1653], ["Tm", 0.1998, 0.2981, 0.8441], ["Tm", 0.8533, 0.3468, 0.502], ["O", 0.2104, 0.1734, 0.1133], ["Tm", 0.5571, 0.3846, 0.428], ["Tm", 0.0359, 0.8432, 0.4006], ["O", 0.9496, 0.9929, 0.4977], ["O", 0.4615, 0.4631, 0.2712], ["O", 0.4339, 0.6138, 0.7203], ["O", 0.6174, 0.3738, 0.7872], ["O", 0.4202, 0.6675, 0.9628], ["O", 0.2267, 0.86, 0.464], ["O", 0.5074, 0.4148, 0.0339], ["Al", 0.3252, 0.2097, 0.5673], ["Tm", 0.1147, 0.1888, 0.2906], ["O", 0.9422, 0.4993, 0.5894], ["N", 0.1782, 0.3759, 0.2823], ["Tm", 0.6604, 0.8127, 0.3529], ["N", 0.2659, 0.6421, 0.3417], ["Al", 0.0859, 0.1135, 0.0269], ["O", 0.6807, 0.6245, 0.7673], ["Tm", 0.4939, 0.07, 0.3776], ["Al", 0.6104, 0.2375, 0.1893], ["Tm", 0.6133, 0.5286, 0.1681], ["Al", 0.1163, 0.444, 0.1405], ["N", 0.2037, 0.291, 0.6475], ["O", 0.4596, 0.5452, 0.4883], ["O", 0.9638, 0.2223, 0.4207], ["O", 0.3335, 0.029, 0.2717], ["Al", 0.6908, 0.0185, 0.8759], ["Tm", 0.3469, 0.4539, 0.6462], ["O", 0.3314, 0.149, 0.8756], ["Tm", 0.857, 0.6239, 0.4636], ["Tm", 0.5343, 0.7816, 0.0799], ["O", 0.5884, 0.1106, 0.7887]]}, "structure_after_r2scan": {"lattice_angstrom": [[11.178, -0.14, -0.053], [-0.14, 11.42, -0.029], [-0.053, -0.029, 10.95]], "sites_fractional": [["Al", 0.6073, 0.0251, 0.1241], ["O", 0.6507, 0.0022, 0.4854], ["O", 0.1003, 0.4718, 0.8397], ["Al", 0.1515, 0.6747, 0.2423], ["Tm", 0.5893, 0.6436, 0.6001], ["O", 0.7093, 0.9025, 0.7645], ["N", 0.5223, 0.7046, 0.2667], ["Tm", 0.6237, 0.2314, 0.6438], ["O", 0.7058, 0.3531, 0.167], ["O", 0.3658, 0.4154, 0.8324], ["O", 0.5364, 0.9376, 0.2414], ["O", 0.7361, 0.7541, 0.5299], ["O", 0.4968, 0.252, 0.2925], ["N", 0.9779, 0.1098, 0.1531], ["Tm", 0.8551, 0.8868, 0.6301], ["Al", 0.2515, 0.0004, 0.5415], ["Tm", 0.8505, 0.9524, 0.129], ["O", 0.7653, 0.5734, 0.2907], ["Al", 0.3395, 0.7952, 0.9052], ["Tm", 0.3162, 0.7462, 0.6358], ["O", 0.6956, 0.2446, 0.4568], ["Al", 0.8916, 0.201, 0.8205], ["Tm", 0.5303, 0.9506, 0.6603], ["Tm", 0.0478, 0.1502, 0.5925], ["Tm", 0.7841, 0.4619, 0.742], ["O", 0.1954, 0.128, 0.4635], ["O", 0.0352, 0.2111, 0.9086], ["Tm", 0.5332, 0.5385, 0.8768], ["N", 0.1323, 0.6107, 0.0933], ["O", 0.9019, 0.5835, 0.8549], ["N", 0.1635, 0.0071, 0.6825], ["O", 0.8431, 0.2655, 0.6662], ["Tm", 0.3368, 0.8413, 0.295], ["Al", 0.9689, 0.4589, 0.9306], ["N", 0.1978, 0.7254, 0.8442], ["Tm", 0.0517, 0.6441, 0.727], ["O", 0.9578, 0.8319, 0.7945], ["N", 0.5109, 0.1468, 0.0686], ["N", 0.9602, 0.429, 0.0947], ["Tm", 0.1351, 0.5184, 0.4366], ["Al", 0.0493, 0.9652, 0.7976], ["O", 0.1496, 0.8315, 0.224], ["Al", 0.4207, 0.6005, 0.3429], ["Tm", 0.7896, 0.7468, 0.9], ["Tm", 0.8538, 0.2555, 0.083], ["Tm", 0.8072, 0.0835, 0.3857], ["O", 0.8203, 0.894, 0.3113], ["Tm", 0.2524, 0.5597, 0.9396], ["N", 0.7193, 0.1149, 0.207], ["O", 0.6588, 0.6374, 0.0195], ["Tm", 0.4935, 0.2566, 0.9018], ["Tm", 0.3369, 0.0465, 0.0788], ["Al", 0.2753, 0.0148, 0.8072], ["O", 0.2286, 0.3962, 0.0356], ["Tm", 0.0978, 0.7996, 0.0177], ["O", 0.2051, 0.5883, 0.6095], ["N", 0.9091, 0.7813, 0.0585], ["O", 0.4882, 0.7999, 0.5402], ["O", 0.3537, 0.8567, 0.0617], ["O", 0.9369, 0.065, 0.7416], ["N", 0.3854, 0.8955, 0.7859], ["O", 0.8608, 0.3491, 0.8833], ["N", 0.6698, 0.9206, 0.0151], ["N", 0.4021, 0.0663, 0.5621], ["N", 0.1467, 0.9867, 0.9398], ["O", 0.9769, 0.7523, 0.5637], ["N", 0.0138, 0.6446, 0.3342], ["O", 0.7105, 0.4817, 0.545], ["O", 0.7946, 0.1278, 0.927], ["Tm", 0.3526, 0.3391, 0.1717], ["N", 0.4581, 0.3056, 0.5635], ["Tm", 0.9079, 0.6114, 0.1627], ["Tm", 0.1999, 0.3013, 0.8445], ["Tm", 0.8541, 0.3485, 0.4916], ["O", 0.2133, 0.1782, 0.1135], ["Tm", 0.5586, 0.3894, 0.4248], ["Tm", 0.0394, 0.8444, 0.4026], ["O", 0.952, 0.9922, 0.4962], ["O", 0.4589, 0.4689, 0.2688], ["O", 0.4363, 0.6173, 0.7178], ["O", 0.6175, 0.3679, 0.7849], ["O", 0.4208, 0.6692, 0.9605], ["O", 0.2284, 0.8642, 0.4726], ["O", 0.5015, 0.4079, 0.0332], ["Al", 0.3215, 0.2115, 0.5674], ["Tm", 0.1153, 0.1924, 0.2921], ["O", 0.9574, 0.4983, 0.5639], ["N", 0.175, 0.3803, 0.2862], ["Tm", 0.6426, 0.8318, 0.377], ["N", 0.2706, 0.6492, 0.349], ["Al", 0.0863, 0.1148, 0.0279], ["O", 0.6811, 0.6165, 0.7708], ["Tm", 0.4914, 0.0856, 0.3796], ["Al", 0.6096, 0.2325, 0.181], ["Tm", 0.6178, 0.5205, 0.167], ["Al", 0.1174, 0.4462, 0.1415], ["N", 0.2041, 0.2961, 0.6436], ["O", 0.463, 0.5439, 0.4893], ["O", 0.9598, 0.2185, 0.4178], ["O", 0.3317, 0.0312, 0.2771], ["Al", 0.6902, 0.0159, 0.8778], ["Tm", 0.3474, 0.4537, 0.6413], ["O", 0.3292, 0.152, 0.8711], ["Tm", 0.8571, 0.6247, 0.4605], ["Tm", 0.5366, 0.7773, 0.0846], ["O", 0.5906, 0.1058, 0.7861]]}, "run_times": ["r²SCAN and HSE06 on the channel's crystal in our DFT code (8 atoms): 227 s on 16 vCPUs (AMD EPYC).", "melt, quench and vibrations of the glass with PET-MAD, 6 runs (106 atoms): 1,789 to 2,173 s each on 4 vCPUs (AMD EPYC).", "r²SCAN relaxation of the glass in our DFT code, 6 runs (106 atoms): 152 to 330 s each on 16 vCPUs (AMD EPYC, Intel Xeon).", "levels of the glass in our DFT code, once with HSE06 and twice with dielectric-dependent PBE0, 6 runs (106 atoms): 190 to 588 s each on 16 vCPUs (AMD EPYC, Intel Xeon).", "melt and quench of the insulator on the channel with PET-MAD, 10 runs (231 atoms): 570 to 1,096 s each on 16 vCPUs (AMD EPYC, Intel Xeon).", "r²SCAN relaxation of the stack in our DFT code, 10 runs (231 atoms): 243 to 454 s each on 16 vCPUs (AMD EPYC)."]}